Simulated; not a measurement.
{"formula": "PrNb3O9", "space_group": "P2_1/c", "property": "electric field gradients and quadrupole couplings", "method": {"name": "r²SCAN", "program": "our DFT code", "known_error": "In our tests on 74 crystals, 83 quadrupole couplings of various elements lay typically 10% from the measured ones, and within 25% four times in five, though small ones can be far off."}, "notes": ["The gradients are for atoms at rest. Vzz is the tensor's principal value of largest size. A coupling is the size of eQVzz/h, for the isotope's tabulated quadrupole moment Q (Stone, IAEA, INDC(NDS)-0833, 2021). A site's number counts its element's sites in the structure's order.", "Any hyperfine field from the 4f moments of Pr is left out.", "The remaining notes are on the crystal's structure and ground state.", "Pr is calculated as trivalent, with its 4f electrons held in the core, so their moment and levels are left out. Its PAW file is pslibrary's, regenerated with an added f projector that was set by agreement with VASP.", "Pr's filled 4f level can really lie above the anions' bands, and narrow the gap greatly.", "The gap in r²SCAN is usually too narrow, unless a real 4f level lies inside it."], "caution": "Some of these results are doubtful; see the notes after them.", "structure": {"cell": {"a": 5.404, "b": 7.645, "c": 16.4, "beta": 92.13}, "sites": [["Pr", "4e", 0.032, 0.2499, 0.4675], ["Nb", "4e", 0.0078, 0.0294, 0.2487], ["Nb", "4e", 0.4726, 0.0178, 0.6003], ["Nb", "4e", 0.4797, -0.0015, 0.1007], ["O", "4e", 0.0947, 0.2451, 0.7418], ["O", "4e", 0.1516, 0.5516, 0.6437], ["O", "4e", 0.1559, 0.5588, 0.1438], ["O", "4e", 0.2667, 0.5367, 0.4827], ["O", "4e", 0.2671, 0.5351, 0.983], ["O", "4e", 0.315, 0.5483, 0.8112], ["O", "4e", 0.3193, 0.5529, 0.3101], ["O", "4e", 0.3549, 0.2488, 0.0814], ["O", "4e", 0.4439, 0.2488, 0.9045]], "relaxed_in": "r²SCAN", "starting_structure": "a measured one from the Crystallography Open Database"}, "values": {"sites": {"Pr": {"Vzz_1e21_V_per_m2": null}, "Nb1": {"Vzz_1e21_V_per_m2": -4.88, "asymmetry": 0.43, "Vzz_axis": "towards a neighbouring O", "isotope": "93Nb", "quadrupole_coupling_size_MHz": 37.8, "highest_NQR_line_MHz": 6.2}, "Nb2": {"Vzz_1e21_V_per_m2": 5.93, "asymmetry": 0.84, "Vzz_axis": "at 48° to its shortest bond (to O)", "isotope": "93Nb", "quadrupole_coupling_size_MHz": 45.9, "highest_NQR_line_MHz": 7.2}, "Nb3": {"Vzz_1e21_V_per_m2": 4.37, "asymmetry": 0.83, "Vzz_axis": "at 31° to its shortest bond (to O)", "isotope": "93Nb", "quadrupole_coupling_size_MHz": 33.8, "highest_NQR_line_MHz": 5.31}, "O1": {"Vzz_1e21_V_per_m2": -1.69, "asymmetry": 0.29, "isotope": "17O", "quadrupole_coupling_size_MHz": 1.05, "highest_NQR_line_MHz": 0.309}, "O2": {"Vzz_1e21_V_per_m2": 2.77, "asymmetry": 0.73, "isotope": "17O", "quadrupole_coupling_size_MHz": 1.71, "highest_NQR_line_MHz": 0.474}, "O3": {"Vzz_1e21_V_per_m2": 2.95, "asymmetry": 0.85, "isotope": "17O", "quadrupole_coupling_size_MHz": 1.82, "highest_NQR_line_MHz": 0.495}, "O4": {"Vzz_1e21_V_per_m2": -1.01, "asymmetry": 0.73, "isotope": "17O", "quadrupole_coupling_size_MHz": 0.623, "highest_NQR_line_MHz": 0.172}, "O5": {"Vzz_1e21_V_per_m2": -1.34, "asymmetry": 0.61, "isotope": "17O", "quadrupole_coupling_size_MHz": 0.829, "highest_NQR_line_MHz": 0.234}, "O6": {"Vzz_1e21_V_per_m2": -1.06, "asymmetry": 0.44, "isotope": "17O", "quadrupole_coupling_size_MHz": 0.654, "highest_NQR_line_MHz": 0.189}, "O7": {"Vzz_1e21_V_per_m2": -1.69, "asymmetry": 0.65, "isotope": "17O", "quadrupole_coupling_size_MHz": 1.04, "highest_NQR_line_MHz": 0.293}, "O8": {"Vzz_1e21_V_per_m2": 1.96, "asymmetry": 0.32, "isotope": "17O", "quadrupole_coupling_size_MHz": 1.21, "highest_NQR_line_MHz": 0.357}, "O9": {"Vzz_1e21_V_per_m2": -2.36, "asymmetry": 0.63, "isotope": "17O", "quadrupole_coupling_size_MHz": 1.46, "highest_NQR_line_MHz": 0.411}}}, "ground_state": {"method": "r²SCAN", "program": "our DFT code", "energy_above_hull_meV_per_atom": 0, "magnetic_order_without_4f_moments": "none"}, "notes_on_the_results": {"notes": ["In 10²¹ V/m², Vzz comes out as +13.5 (asymmetry 0.18) at Pr. That isn't given as a value, since the 4f electrons are frozen as a round shell, which leaves out their own gradient.", "By Löwdin's projections, Nb1's d orbitals hold 2.99 electrons, and dxy + dx²−y² − (dxz + dyz)/2 − dz² is −0.15, with z along the axis of Vzz; Nb2's d orbitals hold 3.01 electrons, and dxy + dx²−y² − (dxz + dyz)/2 − dz² is +0.04, with z along the axis of Vzz; Nb3's d orbitals hold 3.02 electrons, and dxy + dx²−y² − (dxz + dyz)/2 − dz² is −0.01, with z along the axis of Vzz. These counts move charge from anions to cations, so they compare only between sites with like neighbours, and to about 0.03 electron. A positive imbalance makes Vzz more positive, but uneven p orbitals, which aren't counted, often outweigh it.", "Where the asymmetry is near 1, Vzz's sign and axis say little."]}, "run_times": {"this_property": ["Our DFT code, r²SCAN single point with electric field gradients (52 atoms, 75 k-points): 53 s on 16 vCPUs (Intel Xeon).", "Our DFT code, r²SCAN single point (52 atoms, 75 k-points): 34 s on 16 vCPUs (AMD EPYC).", "Together these used 23 vCPU-minutes."]}}